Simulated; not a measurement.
{"formula": "TiNiAs2", "space_group": "Pnma", "property": "electric field gradients and quadrupole couplings", "method": {"name": "r²SCAN", "program": "our DFT code", "known_error": "In our tests on 74 crystals, 83 quadrupole couplings of various elements lay typically 10% from the measured ones, and within 25% four times in five, though small ones can be far off."}, "notes": ["The gradients are for atoms at rest. Vzz is the tensor's principal value of largest size. A coupling is the size of eQVzz/h, for the isotope's tabulated quadrupole moment Q (Stone, IAEA, INDC(NDS)-0833, 2021). A site's number counts its element's sites in the structure's order.", "The gradient at Ni is less sure than the known error says. In our repeats of gradients over 0.3 × 10²¹ V/m² that passed our other checks, our DFT code's and VASP's sizes differed by over a quarter at 17 of 48 sites of Ni and 12 of 44 of Ir, against 4% of all others."], "caution": "Some of these results are doubtful; see the notes after them.", "values": {"sites": {"Ti": {"Vzz_1e21_V_per_m2": 1.07, "asymmetry": 0.15, "isotope": "49Ti", "quadrupole_coupling_size_MHz": 6.4, "highest_NQR_line_MHz": 1.37}, "Ni": {"Vzz_1e21_V_per_m2": -2.5, "asymmetry": 0.83, "isotope": "61Ni", "quadrupole_coupling_size_MHz": 9.78, "highest_NQR_line_MHz": 5.42}, "As1": {"Vzz_1e21_V_per_m2": 13.6, "asymmetry": 0.41, "Vzz_axis": "at 49° to its shortest bond (to Ni)", "isotope": "75As", "quadrupole_coupling_size_MHz": 102, "highest_NQR_line_MHz": 52.7}, "As2": {"Vzz_1e21_V_per_m2": 12.2, "asymmetry": 0.99, "isotope": "75As", "quadrupole_coupling_size_MHz": 91.7, "highest_NQR_line_MHz": 52.8}}}, "structure": {"cell": {"a": 5.458, "b": 3.487, "c": 12.66}, "sites": [["Ti", "4c", 0.0114, 0.25, 0.1688], ["Ni", "4c", 0.0162, 0.25, 0.4095], ["As", "4c", 0.1488, 0.25, 0.6958], ["As", "4c", 0.1992, 0.25, 0.9618]], "relaxed_in": "r²SCAN", "starting_structure": "a calculated one from the Alexandria database"}, "ground_state": {"method": "r²SCAN", "program": "our DFT code", "energy_above_hull_meV_per_atom": 41, "magnetic_order": "none"}, "notes_on_the_results": {"notes": ["By Löwdin's projections, As1's p orbital along the axis of Vzz holds 1.13 electrons, and the two across it 1.30 each on average; As2's p orbital along the axis of Vzz holds 1.13 electrons, and the two across it 1.29 each on average. These counts move charge from anions to cations, so they compare only between sites with like neighbours, and to about 0.03 electron. In our tests an imbalance of under 0.2 electron followed the gradient poorly.", "At Ti and Ni, a coarser mesh of k-points may change the gradient by up to a quarter, or by 0.04 × 10²¹ V/m² where it is small.", "Where the asymmetry is near 1, Vzz's sign and axis say little."]}, "run_times": {"this_property": ["Our DFT code, r²SCAN single point with electric field gradients, 2 runs (16 atoms): 21 s (378 k-points) and 44 s (792 k-points) on 16 vCPUs.", "Our DFT code, r²SCAN single point (16 atoms, 378 k-points): 18 s on 16 vCPUs (AMD EPYC).", "Together these used 22 vCPU-minutes."]}}